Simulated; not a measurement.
{"formula": "NiP2", "space_group": "C2/c", "property": "relaxed structure and ground state", "method": {"name": "RPBE", "program": "dft", "in_general": "The crystal is relaxed with density functional theory in a plane-wave PAW code, using RPBE, a GGA functional, with spin. DFT starts from a learned potential's guess (PET-MAD or PET-OMat) where that lies near the starting structure, and from the starting structure too where the guess goes far. A few collinear magnetic orders are tried wherever a moment survives, and the relaxation keeps the starting symmetry unless such an order lowers it. All this is at 0 K, for perfectly ordered crystals, without zero-point energy, spin–orbit coupling, a Hubbard U or long-range dispersion forces."}, "structure": {"cell": {"a": 6.601, "b": 5.639, "c": 5.662, "beta": 119.31}, "sites": [["Ni", "4c", 0.25, 0.25, 0], ["P", "8f", 0.1935, 0.1155, 0.3322]], "relaxed_in": "RPBE", "starting_structure": "a measured one from the Crystallography Open Database", "before_relaxation": {"space_group": "C2/c", "cell": {"a": 6.352, "b": 5.604, "c": 5.621, "beta": 119.62}, "sites": [["Ni", "4c", 0.25, 0.25, 0], ["P", "8f", 0.1995, 0.1153, 0.3361]]}}, "values": {"volume_Å3_per_atom": 15.31, "density_g_per_cm3": 4.36, "formation_energy_eV_per_atom": -0.339, "band_gap_eV": 0.37, "least_direct_gap_eV": 0.42, "magnetic_order": "none"}, "measured": ["Measured at an unlisted temperature: a = 6.352 Å, b = 5.604 Å, c = 5.621 Å and β = 119.62° (Kristallografiya 45, 974, 2000; COD 1526196). The relaxed volume is 5.7% larger. In the measured cell, the relaxed fractional coordinates put every atom within 0.04 Å of its measured place."], "notes_on_the_results": {"notes": ["Relaxed NiP₂: space group C2/c, 6 atoms in the primitive cell, 15.31 Å³ per atom, 4.36 g/cm³", "Neighbours: Ni has 4 P at 2.22 Å [NiP₄ square]. P has 2 Ni at 2.22 Å and 2 P at 2.25 Å. The shortest Ni–Ni distance is 3.12 Å.", "Formation energy: −0.339 eV per atom, from ferromagnetic fcc Ni (space group Fm-3m) and black P (space group Cmce; measured enthalpies start from red P or else from white P, which lies higher).", "Magnetism: no moments survive from a start with parallel spins.", "Band gap (RPBE): 0.37 eV, indirect, from a point near k = (0.46, 0.21, −0.43) to a point near k = (0.5, 0, −0.63). The least direct gap is 0.42 eV, at a point near k = (0.51, 0, −0.61). Here k is in the reciprocal axes of the conventional cell."]}, "run_times": {"this_calculation": ["RPBE single point, 3 runs (6 atoms): from 6 s (96 k-points, spin-polarised) to 9 s (480 k-points) on 4 vCPUs (Intel Xeon), summing to 23 s.", "RPBE relaxation (6 atoms, 216 k-points, 7 steps): 10 s on 4 vCPUs (Intel Xeon).", "RPBE single point with band energies, 3 runs (6 atoms, 245 k-points): from 4 s (bands at 15 k-points) to 10 s (bands at 322 k-points) on 4 vCPUs (Intel Xeon), summing to 19 s.", "Together these used 3.5 vCPU-minutes."]}}